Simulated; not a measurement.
{"formula": "C6H18Mn2O16", "space_group": "P-1", "property": "band gap", "method": {"name": "HSE06, without phonons or spin–orbit coupling", "program": "dft"}, "notes": ["The least direct gap is taken within one spin.", "HSE06's band edges were sought on its k-mesh, at points where the ground state's bands lie at or near their edges, and where its own levels pointed to a narrower gap. So a place that symmetry doesn't fix is usually taken from those bands, and is only rough.", "Excitations within a partly filled d shell can absorb light far below this gap.", "Coordinates of k are in the reciprocal axes of the conventional cell.", "The remaining notes are on the crystal's structure and ground state.", "r²SCAN+U+rVV10 can choose the wrong magnetic order, or give one to a crystal that really has none."], "caution": "The crystal's structure or ground state is in some doubt; see the notes after the results.", "values": {"band_gap_eV": 4.93, "gap_type": "between opposite spins", "valence_top_at": "zone-boundary point k = (0.5, −0.5, 0.5)", "conduction_bottom_at": "zone-boundary point k = (0.5, 0, 0)", "least_direct_gap_eV": 5.0, "least_direct_gap_at": "near k = (0.36, −0.2, 0.37)", "sizes_of_the_largest_moments_within_atomic_spheres_μB": {"Mn": 4.28}}, "structure": {"cell": {"a": 6.147, "b": 7.907, "c": 8.022, "alpha": 108.86, "beta": 96.23, "gamma": 96.41}, "sites": [["Mn", "2i", 0.1946, 0.2394, 0.3018], ["H", "2i", 0.0529, 0.0575, 0.6806], ["H", "2i", 0.0153, 0.4087, 0.6224], ["H", "2i", 0.1575, 0.8725, 0.2562], ["H", "2i", 0.1776, 0.7438, 0.9143], ["H", "2i", 0.2049, 0.9393, 0.9029], ["H", "2i", 0.2214, 0.3166, 0.652], ["H", "2i", 0.3526, 0.7662, 0.6823], ["H", "2i", 0.3828, 0.6544, 0.4882], ["H", "2i", 0.4383, 0.5558, 0.8368], ["C", "2i", 0.2658, 0.5521, 0.1459], ["C", "2i", 0.3386, 0.2558, 0.9462], ["C", "2i", 0.4432, 0.452, 0.055], ["O", "2i", 0.1069, 0.9808, 0.3315], ["O", "2i", 0.1516, 0.3767, 0.5745], ["O", "2i", 0.1597, 0.8091, 0.8291], ["O", "2i", 0.1877, 0.6671, 0.0921], ["O", "2i", 0.207, 0.5103, 0.2773], ["O", "2i", 0.2805, 0.1548, 0.0341], ["O", "2i", 0.3149, 0.2035, 0.7802], ["O", "2i", 0.4618, 0.741, 0.6001]], "relaxed_in": "r²SCAN+U+rVV10 (U = 1.7 eV on Mn)", "starting_structure": "a measured one from the Crystallography Open Database"}, "ground_state": {"method": "r²SCAN+U+rVV10", "program": "dft", "energy_above_hull_meV_per_atom": 49, "band_gap_eV": 3.71, "magnetic_order": "ferromagnetic", "kind_of_order_is_decided_in_this_method": false}, "notes_on_the_results": {"notes": ["The valence top is in the majority spin, and the conduction bottom in the other.", "The remaining notes are on the crystal's structure and ground state.", "The magnetic order is undecided, since the lowest states are too close to rank with confidence.", "The gap depends on the order: in r²SCAN+U+rVV10 and on the same k-points, another state, with opposed spins and no net moment, has a gap that is 0.06 eV wider."], "on_the_method": {"known_error": "We have no test on such salts of divalent manganese, and in our tests on ten ionic halides without moments, to which it gave 4 to 6 eV, HSE06 was 1.1 to 2.6 eV narrower than the measured band gap."}}, "run_times": {"this_property": ["HSE06 single point with band energies (42 atoms, 18 k-points, bands at 7 k-points, spin-polarised): 67 s on 16 vCPUs (AMD EPYC)."]}}